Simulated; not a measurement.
{"formula": "Pt2Cu5", "space_group": "C2/m", "property": "electric field gradients and quadrupole couplings", "method": {"name": "r²SCAN", "program": "dft", "known_error": "These runs use's own PAW data, which differ from the ground state's."}, "notes": ["The gradients are for atoms at rest. Vzz is the tensor's principal value of largest size. A coupling is the size of eQVzz/h, for the isotope's tabulated quadrupole moment Q (Stone, IAEA, INDC(NDS)-0833, 2021). A site's number counts its element's sites in the structure's order.", "Spin–orbit coupling is left out, which can move the gradients at and beside Pt. In our tests it moved some heavy elements' by next to nothing, and Bi's in Bi₂Se₃ by over half.", "We haven't compared a gradient at Pt with measurement, so the known error doesn't cover it."], "caution": "Some of these results are doubtful; see the notes after them.", "values": {"sites": {"Pt": {"Vzz_1e21_V_per_m2": 6.05, "asymmetry": 0.16, "Vzz_axis": "at 35° to its shortest bond (to Cu)"}, "Cu1": {"Vzz_1e21_V_per_m2": 2.26, "asymmetry": 0.33, "isotope": "63Cu", "quadrupole_coupling_size_MHz": 12.0, "highest_NQR_line_MHz": 6.13}, "Cu2": {"Vzz_1e21_V_per_m2": 1.61, "asymmetry": 0.36, "isotope": "63Cu", "quadrupole_coupling_size_MHz": 8.59, "highest_NQR_line_MHz": 4.38}, "Cu3": {"Vzz_1e21_V_per_m2": -1.54, "asymmetry": 0.73, "isotope": "63Cu", "quadrupole_coupling_size_MHz": 8.2, "highest_NQR_line_MHz": 4.45}}}, "structure": {"cell": {"a": 8.175, "b": 3.787, "c": 5.789, "beta": 98.26}, "sites": [["Pt", "4i", 0.2908, 0, 0.8468], ["Cu", "2a", 0, 0, 0], ["Cu", "4i", 0.1373, 0, 0.429], ["Cu", "4i", 0.4248, 0, 0.2959]], "relaxed_in": "r²SCAN", "starting_structure": "a calculated one from the Alexandria database"}, "ground_state": {"method": "r²SCAN", "program": "dft", "energy_above_hull_meV_per_atom": 35, "magnetic_order": "none"}, "notes_on_the_results": {"notes": ["By Löwdin's projections in the DFT code, Pt's d orbitals hold 9.25 electrons, and dxy + dx²−y² − (dxz + dyz)/2 − dz² is −0.02, with z along the axis of Vzz. These counts move charge from anions to cations, so they compare only between sites with like neighbours, and to about 0.03 electron. A positive imbalance makes Vzz more positive, but uneven p orbitals, which aren't counted, often outweigh it.", "The gradient at Pt is what is left of large parts that cancel.", "At Cu1, Cu2 and Cu3, a coarser mesh of k-points may change the gradient by up to a quarter, or by 0.04 × 10²¹ V/m² where it is small."]}, "run_times": {"this_property": ["r²SCAN single point with electric field gradients (7 atoms, 4,608 k-points): 54 s on 16 vCPUs (Intel Xeon).", "r²SCAN single point with electric field gradients on a coarser k-mesh as a check (7 atoms, 2,160 k-points): 71 s on 4 vCPUs (Intel Xeon).", "r²SCAN single point (7 atoms, 980 k-points): 64 s on 4 vCPUs (AMD EPYC).", "Together these used 23 vCPU-minutes."]}}